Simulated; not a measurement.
{"formula": "Ti(SeO3)2", "space_group": "P2_1/c", "property": "lattice thermal conductivity", "of": {"temperature_K": 300}, "method": {"name": "the phonons' Boltzmann equation with three-phonon, four-phonon and isotope scattering, and wave-like tunnelling between branches, on forces from r²SCAN", "program": "The DFT code, phono3py 4.13 and FourPhonon 1.3, with our own scripts for the force constants", "known_error": "In our test of r²SCAN near 300 K on 7 crystals with such strongly damped phonons, it was typically a factor of 1.4 from the measured value, and mostly too low."}, "notes": ["The conductivity is a mean over directions, for the perfect lattice as it is at 0 K, whether or not that survives to this temperature.", "The force constants were fitted to the forces in 78 randomly displaced supercells, with Born charges found by perturbation theory with r²SCAN.", "The strongest bonds set the cubic forces' share, which says little of a loosely held atom.", "The carriers' medians are weighted by the heat that each mode carries, and that of the free path needn't be the product of the other two. These medians follow whichever modes still carry the heat, so more scattering can raise them.", "Branches are counted from the lowest at each wavevector.", "The phonons' mesh has 385 wavevectors, and a listed mode's share of the heat is that of all its equivalent wavevectors together. The modes nearest Γ also stand for the longer waves that the mesh misses, so their shares, and those of the lowest frequencies, depend on the mesh. The four-phonon rates are sampled at random, so the lifetime and share of a mode that is scattered mostly that way can be far off.", "Tunnelling between branches is in the conductivity, and is left out of the shares of the heat and of the medians.", "The grains' walls are taken to scatter every phonon. The values by axis within one grain have the bulk crystal's tunnelling.", "An element's sites are numbered in the order in which the structure lists them.", "Wavevectors q are in the reciprocal axes of the conventional cell.", "The remaining notes are on the crystal's structure and ground state.", "The gap in r²SCAN is typically 20 to 30% too narrow, by our tests."], "caution": "Some of these results are doubtful; see the notes after them.", "structure": {"cell": {"a": 4.772, "b": 8.333, "c": 6.846, "beta": 110.92}, "sites": [["Ti", "2a", 0, 0, 0], ["Se", "4e", 0.3655, 0.1419, 0.6786], ["O", "4e", 0.1003, 0.053, 0.7526], ["O", "4e", 0.26, 0.1615, 0.1715], ["O", "4e", 0.3342, 0.6538, 0.5931]], "relaxed_in": "r²SCAN", "starting_structure": "a measured one from the Crystallography Open Database"}, "values": {"conductivity_W_per_m_K": 1.5, "conductivity_by_axis_W_per_m_K": {"a": 1.7, "b": 1.5, "c": 1.1}, "principal_conductivities_W_per_m_K": [1.1, 1.5, 1.8], "isotopically_pure_conductivity_W_per_m_K": 1.5, "conductivity_in_100_nm_grains_W_per_m_K": 1.4, "conductivity_by_axis_within_one_100_nm_grain_W_per_m_K": {"a": 1.7, "b": 1.4, "c": 1.1}, "frequency_below_which_heat_is_carried_in_100_nm_grains_cm-1": {"50%": 83, "90%": 364}, "percent_of_heat_by_the_lowest_three_branches_in_100_nm_grains": 37, "lattice_thermal_diffusivity_mm2_per_s": 0.66, "isochoric_heat_capacity_MJ_per_m3_K": 2.2, "heat_carriers": {"median_free_path_nm": 1.8, "median_speed_km_per_s": 1.9, "median_lifetime_ps": 1.2, "percent_of_heat_capacity_that_carries_half_the_heat": 6.5}, "frequency_below_which_heat_is_carried_cm-1": {"50%": 76, "90%": 359}, "percent_of_heat_by_frequency_cm-1": {"0 to 50": 32, "50 to 100": 26, "100 to 150": 10, "150 to 200": 6, "200 to 250": 6, "250 to 300": 5, "300 to 350": 4, "350 to 400": 4, "400 to 450": 2, "over 450": 5}, "percent_of_heat_by_branch": {"1": 16, "2": 12, "3": 11, "4": 6, "5": 6, "6": 4, "7 to 54": 45}, "modes_that_carry_the_most_heat": [{"branch": 3, "at": "q = (1/11, 0, 0)", "equivalent_wavevectors": 2, "frequency_cm-1": 38, "speed_km_per_s": 5.3, "lifetime_ps": 5.5, "percent_of_heat": 2.2}, {"branch": 1, "at": "q = (1/11, 1/5, 0)", "equivalent_wavevectors": 4, "frequency_cm-1": 18, "speed_km_per_s": 3.0, "lifetime_ps": 5.5, "percent_of_heat": 1.5}, {"branch": 1, "at": "q = (0, 0, 1/7)", "equivalent_wavevectors": 2, "frequency_cm-1": 18, "speed_km_per_s": 2.4, "lifetime_ps": 15, "percent_of_heat": 1.4}, {"branch": 3, "at": "q = (0, 1/5, 0)", "equivalent_wavevectors": 2, "frequency_cm-1": 35, "speed_km_per_s": 4.0, "lifetime_ps": 3.9, "percent_of_heat": 1.2}, {"branch": 2, "at": "q = (0, 1/5, 1/7)", "equivalent_wavevectors": 4, "frequency_cm-1": 24, "speed_km_per_s": 2.8, "lifetime_ps": 5.2, "percent_of_heat": 1.2}, {"branch": 1, "at": "q = (1/11, 1/5, −2/7)", "equivalent_wavevectors": 4, "frequency_cm-1": 34, "speed_km_per_s": 2.5, "lifetime_ps": 7.3, "percent_of_heat": 1.1}, {"branch": 3, "at": "q = (1/11, 0, −1/7)", "equivalent_wavevectors": 2, "frequency_cm-1": 29, "speed_km_per_s": 4.4, "lifetime_ps": 3.2, "percent_of_heat": 1.0}, {"branch": 2, "at": "q = (1/11, 0, −1/7)", "equivalent_wavevectors": 2, "frequency_cm-1": 16, "speed_km_per_s": 2.2, "lifetime_ps": 12, "percent_of_heat": 1.0}], "heat_capacity_weighted_anharmonic_linewidth_percent_of_frequency": 5.3, "cubic_forces_at_classical_thermal_displacements_percent_of_harmonic": 15, "four_phonon_percent_of_heat_carrying_phonons_scattering": 31, "tunnelling_percent_of_conductivity": 37}, "ground_state": {"method": "r²SCAN", "program": "dft", "energy_above_hull_meV_per_atom": 0, "magnetic_order": "none"}, "notes_on_the_results": {"notes": ["The direction of the lowest principal value lies 1° from c.", "The conductivity would be 46% higher without four-phonon scattering, and 1% lower in the relaxation-time approximation.", "Our own correction for the longest sound waves, which phono3py's mesh samples poorly, gives 5% of the conductivity.", "Tunnelling isn't calculated again for the mean values without four-phonon scattering, with one isotope of each element and in grains, but is held at 0.53 W/(m K).", "By the fitted force constants, the lowest optical mode at Γ is 32 cm⁻¹, with 55% of its kinetic energy on O (27% on O1 and 16% on O2), 26% on Se and 19% on Ti; and the lowest mode of the waves that double the cell, at q = (0, 1/2, 0), is 26 cm⁻¹, with 43% of its kinetic energy on O (17% on O1 and 13% on O2), 40% on Se and 17% on Ti. Under 40 cm⁻¹ the fit can be off by tens of cm⁻¹, and can hide a weak instability.", "At 300 K its phonons are strongly damped. Heat then also shifts their frequencies, which is left out, and can change the value by a third or more.", "A separate calculation of its harmonic spectrum, by frozen waves, found no imaginary mode at its own wavevectors."]}, "run_times": {"this_property": ["Drawing of randomly displaced supercells: 2 s on 4 vCPUs (Intel Xeon).", "r²SCAN single point, 66 runs: from 8 s (72 atoms, 4 k-points) to 42 s (90 atoms, 6 k-points) on 16 vCPUs, summing to 16 min.", "r²SCAN single point, 16 runs: from 18 s (54 atoms, 4 k-points) to 29 s (90 atoms, 2 k-points) on 4 vCPUs (AMD EPYC), summing to 6.8 min.", "r²SCAN DFPT permittivity and Born charges with their ground state (18 atoms, 60 k-points, further k-points of its own for the field's response): 15 s on 16 vCPUs (AMD EPYC).", "phono3py and FourPhonon, phonon Boltzmann transport with three-phonon scattering and randomly sampled four-phonon processes, after a fit of force constants to given forces (18 atoms, 385 three-phonon q-points): 6.8 min on 16 vCPUs (AMD EPYC).", "Together these used 6.7 vCPU-hours."]}}